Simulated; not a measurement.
{"formula": "Y2PdAg", "space_group": "Fm-3m", "property": "Bader charges", "method": {"name": "r²SCAN, with Bader's analysis of the density", "program": "our DFT code", "known_error": "In our tests on over 100 crystals, our DFT code's and VASP's mean charges of an element differed by 0.01 e in the median, and by about 0.3 e at most, in perchlorates, where our DFT code's match a calculation with all the electrons."}, "notes": ["A Bader charge is not an oxidation state: in a salt it's usually smaller, and in an alloy it also counts how the atoms share the space.", "Our own script averages the atoms' charges, and gives any maximum of the density on a bond between two like atoms of a non-metal or metalloid to those atoms.", "Electrons between the atoms, as in an electride, count as an atom's unless the density has a maximum there."], "structure": {"cell": {"a": 7.119}, "sites": [["Y", "8c", 0.25, 0.25, 0.25], ["Pd", "4a", 0, 0, 0], ["Ag", "4b", 0.5, 0.5, 0.5]], "relaxed_in": "r²SCAN", "starting_structure": "a calculated one from the Alexandria database"}, "values": {"mean_charges_e": {"Y": 1.63, "Pd": -1.84, "Ag": -1.41}, "mean_basin_volumes_Å3": {"Y": 16.3, "Pd": 29.9, "Ag": 27.8}}, "ground_state": {"method": "r²SCAN", "program": "our DFT code", "energy_above_hull_meV_per_atom": 31, "magnetic_order": "none"}, "run_times": {"this_property": ["Our DFT code, r²SCAN single point with Bader charges (4 atoms, 13×13×13 k-mesh): 14 s on 4 vCPUs (Intel Xeon)."]}}